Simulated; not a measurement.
{"formula": "Ag3Br2Cl2", "space_group": "P-1", "property": "relaxed structure and formation energy", "method": {"name": "r²SCAN+rVV10", "program": "dft"}, "notes": ["The hull is built from a list of measured and predicted phases of these elements, in the same method. Most of those were relaxed by a learned potential and then loosely by DFT, which in a few left the potential's cell as it was.", "In our tests the cohesive energies of 22 transition metals missed by 0.4 eV per atom on average, and a compound carries its elements' errors in proportion.", "The states at the Fermi level are averaged over about 0.1 eV.", "A label such as Ag1 counts that element's sites, in the structure's order.", "The formation energy is relative to fcc Ag, solid Br₂ and Cl₂ molecules.", "Our list of phases has no other structure of this formula, so none was compared."], "caution": "Some of these results are doubtful; see the notes after them.", "structure": {"cell": {"a": 3.971, "b": 6.511, "c": 6.64, "alpha": 99.48, "beta": 94.19, "gamma": 101.14}, "sites": [["Ag", "1a", 0, 0, 0], ["Ag", "2i", 0.2582, 0.4963, 0.7479], ["Br", "2i", 0.1315, 0.2395, 0.373], ["Cl", "2i", 0.3629, 0.7458, 0.1188]], "relaxed_in": "r²SCAN+rVV10", "before_relaxation": {"source": "a calculated one from the Open Quantum Materials Database", "space_group": "P-1", "cell": {"a": 4.169, "b": 6.627, "c": 6.844, "alpha": 100.74, "beta": 96.46, "gamma": 97.68}, "sites": [["Ag", "1a", 0, 0, 0], ["Ag", "2i", 0.2769, 0.5012, 0.7458], ["Br", "2i", 0.1419, 0.2501, 0.3692], ["Cl", "2i", 0.3638, 0.7451, 0.1117]]}}, "values": {"formation_energy_eV_per_atom": -0.532, "energy_above_hull_meV_per_atom": 0, "cohesive_energy_eV_per_atom": 2.69, "band_gap_eV": 0.0, "states_at_fermi_level_per_eV_per_atom": 0.28, "unenhanced_sommerfeld_coefficient_mJ_per_K2_per_mol_of_atoms": 0.65, "density_g_per_cm3": 5.57, "volume_Å3_per_atom": 23.6, "magnetic_order": "none", "dimensions_of_bonding": 3, "is_polar": false, "nearest_neighbours_Å": {"Ag–Cl": 2.57, "Ag–Br": 2.66}, "neighbours": {"Ag1": "4 Cl (2 at 2.57 and 2 at 2.98 Å) and 2 Br at 2.66 Å [AgCl₄Br₂ octahedron, uneven bonds]", "Ag2": "3 Cl (1 at 2.59, 1 at 2.67 and 1 at 2.94 Å) and 3 Br (1 at 2.70, 1 at 2.71 and 1 at 2.93 Å) [AgCl₃Br₃ octahedron, uneven bonds]", "Br": "4 Ag at 2.66 to 2.93 Å", "Cl": "5 Ag at 2.57 to 2.98 Å"}, "shortest_distances_of_other_pairs_Å": {"Ag–Ag": 3.72}, "lowest_mixture_of_other_formulas": [{"formula": "Ag3Br4", "space_group": "C2/m", "share_of_atoms": 0.5, "formation_energy_eV_per_atom": -0.397, "structure_is_by_analogy": true}, {"formula": "Ag3Cl4", "space_group": "P-1", "share_of_atoms": 0.5, "formation_energy_eV_per_atom": -0.66, "structure_is_by_analogy": true}], "energy_above_that_mixture_meV_per_atom": -3}, "notes_on_the_results": {"notes": ["DFT reaches this structure both by itself and after a learned potential has taken the relaxation's first steps. No distortion of lower symmetry was looked for, except any that an order of spins or orbitals brings, so the crystal may be unstable against one.", "Through its 2 Br and 4 Cl, Ag1 shares edges with 8 Ag, and corners with 6 Ag (Ag–Cl/Br–Ag 177 to 178°). Through its 3 Br and 3 Cl, Ag2 shares edges with 9 Ag, and corners with 3 Ag (Ag–Cl/Br–Ag 177 to 178°).", "The relaxed crystal is itself among the listed phases, one from OQMD.", "No lower state came from starting with parallel or opposed spins.", "By the formula's charges, there are holes on its Ag or its anions, which r²SCAN+rVV10 may spread too far. So the real crystal may have moments or a gap, as most other salts with such holes do in our calculations."], "on_the_method": {"known_error": "On compounds with a large volume per atom in our tests, it missed measured formation enthalpies by 0.06 eV per atom and volumes by 1.7% on average. Its competing phases and elements may have used any of our builds. Put on one zero, their energies agreed within 0.13 meV per atom in nine of ten, but about one magnetic run in fifty ended in another state."}}, "run_times": {"relaxation_and_ground_state": ["The learned potential PET-MAD, first guess at the structure, which DFT may not use (7 atoms): 11 s on 4 vCPUs (Intel Xeon).", "r²SCAN+rVV10 single point, 3 runs (7 atoms): from 14 s (128 k-points, light settings) to 18 s (60 k-points, spin-polarised) on 4 vCPUs (Intel Xeon), summing to 49 s.", "r²SCAN+rVV10 single point, 9 runs: from 5 s (7 atoms, 128 k-points, spin-polarised, light settings) to 26 s (14 atoms, 64 k-points, spin-polarised, light settings) on 16 vCPUs, summing to 92 s.", "r²SCAN+rVV10 relaxation, 3 runs (7 atoms): from 6 s (96 k-points, 2 steps) to 22 s (240 k-points, 7 steps) on 16 vCPUs, summing to 37 s.", "r²SCAN+rVV10 single point with band energies (7 atoms, 300 k-points, bands at 729 k-points): 23 s on 16 vCPUs (Intel Xeon).", "Together these used 45 vCPU-minutes."]}}